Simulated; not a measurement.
{"formula": "TaSe2", "space_group": "P-1", "property": "magnetic ground state among collinear orders", "method": {"name": "r²SCAN+rVV10", "program": "dft", "known_error": "On metals with no moment on V to Ni or in an f shell in our tests, it told rightly whether a magnet has a net moment or is an antiferromagnet in 4 of 7, gave moments to 7 of 18 that have no magnetic order, and made weak magnets' moments several times too large. Its competing phases and elements may have used any of our builds. Put on one zero, their energies agreed within 0.13 meV per atom in nine of ten, but about one magnetic run in fifty ended in another state."}, "notes": ["The moments are spins alone, and a site's is that within a sphere whose radius is about 0.4 of its atom's shortest bond.", "A label such as Ta3 counts that element's sites, in the structure's order.", "The values with spin–orbit coupling rest on a further run, with no atom moved and the spins started along c. All the others leave it out.", "The polarisation is averaged over about 0.1 eV.", "A crystal with this formula and space group has been made, but this one began from another, predicted structure, and needn't have the same arrangement of atoms."], "caution": "Some of these results are doubtful; see the notes after them.", "values": {"magnetic_order": "ferromagnetic", "kind_of_order_is_decided_in_this_method": false, "net_moment_μB_per_formula_unit": 0.06, "magnetisation_T": 0.011, "site_moments_μB": {"Ta3": 0.12}, "spin_polarisation_at_fermi_level_percent": 29, "with_spin_orbit": {"net_spin_moment_μB_per_formula_unit": 0.06}, "without_it_on_the_same_k_points": {"net_spin_moment_μB_per_formula_unit": 0.07}, "list_of_orders": [{"order": "parallel spins", "energy_meV_per_magnetic_atom": 0}, {"order": "no moments", "energy_meV_per_magnetic_atom": 4.1}]}, "structure": {"cell": {"a": 6.047, "b": 7.214, "c": 8.7, "alpha": 109.43, "beta": 109.73, "gamma": 90.72}, "sites": [["Ta", "1a", 0, 0, 0], ["Ta", "2i", 0.1831, 0.3688, 0.3691], ["Ta", "2i", 0.4103, 0.8188, 0.8184], ["Se", "2i", 0.0913, 0.7425, 0.5015], ["Se", "2i", 0.1269, 0.6441, 0.9135], ["Se", "2i", 0.2758, 0.1622, 0.8907], ["Se", "2i", 0.3208, 0.0337, 0.3038], ["Se", "2i", 0.4928, 0.5444, 0.3055]], "relaxed_in": "r²SCAN+rVV10", "starting_structure": "a calculated one from the Alexandria database"}, "ground_state": {"method": "r²SCAN+rVV10", "program": "dft", "energy_above_hull_meV_per_atom": 21}, "notes_on_the_results": {"notes": ["By their coarse meshes of k-points, the list's energies can be several meV off.", "The crystal lies 21 meV per atom above another structure of this formula, a measured one (COD 2310532) in space group P6_3/mmc.", "The magnetic order is undecided, since the lowest states are too close to rank with confidence. The values are for one of them. DFT often gives a metal weak moments that the real one lacks, so this one's may not be real.", "No state is clearly lower than this one, of those found from seven collinear starts. The list's distances and energies, per magnetic atom, are from rougher runs with fewer k-points, on the structure relaxed from parallel spins. With the two compared states relaxed and with the full k-points, the best other state lies 0.1 meV per magnetic atom lower. That is so slight that parallel spins are shown by convention. One rougher run, whose opposed spins are slight within the atomic spheres, ended 2.1 meV per magnetic atom above parallel spins, and isn't counted among the other states. The atoms that count as magnetic here are 2/5 of the Ta."]}}